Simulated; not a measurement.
{"material": "amorphous SiO₂/largely crystalline HfO₂ with an oxide layer of V, at 10.9×10¹⁴ cations/cm²", "family": "thinner and thicker dipole layers between amorphous silica and largely crystalline hafnia", "design": {"dopant": "V", "codopant": null, "share": 50, "cations": 12}, "added_cations_1e14_per_cm2": {"V": 10.88}, "method": "Learned potentials made this structure. NEP89 quenched the two films, and PET-MAD relaxed them, and then, with every mass set to 25 u, melted the middle of the stack at 5000 K, held it at 3200 K for 4.5 ps, cooled it to 1400 K in 9 ps and then to 100 K, and relaxed it. r²SCAN at 500 eV (PAW, Γ point, dipole correction) then relaxed it for up to 12 steps, towards 0.12 eV/Å. Atoms tagged 0 stayed where the potentials put them, and those tagged 2 moved as one body. The undoped stacks' and crystalline oxides' values were calculated beforehand in the DFT code, with the same PAW files. A threshold shift is the vacuum step of a blank, which is the same stack with a layer of HfO₂, less this stack's. Each film's order is measured by the strongest Bragg peak of its outermost 12 cations, which is 1 in a perfect crystal. With only that many atoms, even a glass has a sizeable peak by chance. They are mostly atoms that are held during the melt, so either film can be less ordered nearer the layer. A cell counts only if a chain of bonds to oxygen joins the silica to the hafnia. By our own rule, a bond is within 1.25 times the sum of two covalent radii, or 3.1 Å for Ag, Cd, Hg, Tl, Pb, Bi and Po. This test wasn't applied to the blank's cells, or to those of the check against measurements. The blank's layer has as many cations as this one. What HSE06 adds to the blank is taken from a blank with eight.", "check_against_measurements": "At this dose the method failed its check. With La, Al and Y, mean shifts from the blank were 0.37 V off, where predicting no shift gives 0.29, though the three came out in the measured order. From the stack with no layer, which wasn't the check's zero, they were 0.20 V off. The measured values were interpolated or scaled from other doses, and the other elements and quantities are unchecked at this one. No measured shift was compared for V.", "limits": "There is no silicon channel, gate metal or fixed charge, and the layer was put at the interface by hand. The potentials have no explicit long-range electrostatics. PET-MAD's energies favour large dipoles more than r²SCAN's do, so it probably exaggerates differences between layers. The slab's free faces can set its gap. The melt's height is fixed by an assumed volume for each oxide, which the added thickness mostly repeats.", "zero_of_the_shifts": "The blank only adds HfO₂ to HfO₂, which should shift nothing, yet its vacuum step lies 0.41 ± 0.05 V from that of the stack with no layer, for an unknown cause. So the zero of these shifts is unsure by about that much, and those from the blank were mostly more negative than the measured ones.", "threshold_shift_of_all_cells_V": {"mean": -0.652, "standard_error": 0.079, "cells": 111, "mean_from_the_stack_with_no_layer": -0.259}, "r2SCAN": {"vacuum_step_hafnia_less_silica_eV": -0.581, "slab_gap_eV": 1.322, "highest_filled_state_shares": {"O": 0.94, "Si": 0.0, "Hf": 0.05, "V": 0.0}, "lowest_empty_state_shares": {"O": 0.28, "Si": 0.0, "Hf": 0.0, "V": 0.71}, "threshold_shift_V": -0.516, "largest_force_left_eV_per_angstrom": 0.088, "dopants": {"V": {"effective_coordination_number": 3.82, "oxygen_bond_angstrom": 1.714, "share_of_its_oxygens_on_Si": 0.28, "share_of_its_oxygens_on_Hf": 0.49}}, "strongest_Bragg_peak_of_the_outermost": {"Hf": 0.99, "Si": 0.63}, "fewest_bonds_to_cut_to_part_the_films": 6, "Si_O_Si_bridges": 41, "oxygens_on_one_Si": 14, "O_O_bonds": 0}, "structure_from_the_learned_potentials": {"cell_angstrom": [10.5, 10.5, 32.0], "elements": "O O Si O Si Si Si O O O O Si O O O O O O O Si O Si O Si O Si Si O O Si O Si O O O O O Si O O Si O Si Si O O Si O O O O Si Si O O O Si O Si O O O O O O O O Si O Si Si O O O O O Hf O O Hf Hf Hf O O Hf O O O O O Hf O O Hf Hf Hf Hf O O O O O Hf O Hf O O O Hf O O O O O O O Hf Hf Hf Hf Hf O Hf Hf O O O O O O Hf O O Hf O O O Hf O O Hf O O O O O V O V O V O O O O O O V O O V V O V O O O O O O O V V V V V O O O O O O O O O O", "tags": "101011100100100101101010100100100100001110111010000001001110011101100010112121111111211222211212121111211221211222221111112121111111211112211111111111111111111111111111111111111111111111", "positions_angstrom": [[3.43, 1.432, 10.003], [4.858, 1.587, 7.591], [5.013, 6.921, 9.487], [4.294, 5.002, 6.669], [8.73, 8.274, 18.678], [2.804, 2.191, 11.304], [0.479, 1.082, 12.764], [9.667, 4.363, 6.073], [8.791, 8.791, 8.217], [9.044, 9.358, 17.513], [9.619, 6.216, 7.737], [8.195, 3.984, 6.694], [4.182, 6.045, 10.549], [8.882, 0.385, 5.122], [7.023, 5.058, 6.338], [8.312, 2.337, 10.554], [2.601, 3.229, 5.857], [1.112, 3.019, 17.401], [7.471, 3.103, 15.17], [2.325, 1.642, 5.958], [9.518, 0.574, 12.244], [7.65, 1.052, 5.968], [1.245, 1.816, 11.531], [9.894, 7.629, 8.473], [9.536, 6.085, 12.242], [5.708, 5.776, 6.926], [1.197, 8.036, 6.197], [5.983, 1.501, 13.637], [0.794, 8.129, 7.795], [0.125, 5.529, 6.643], [5.822, 8.108, 10.308], [8.999, 10.402, 8.222], [2.305, 1.253, 7.561], [1.545, 5.947, 11.166], [0.942, 1.291, 5.216], [7.701, 0.554, 7.52], [5.988, 5.991, 8.513], [3.509, 1.893, 8.468], [3.634, 1.712, 12.585], [4.971, 10.018, 12.042], [3.027, 5.357, 11.433], [0.524, 9.231, 5.345], [4.674, 0.646, 13.167], [5.987, 2.52, 14.939], [4.996, 3.811, 14.688], [8.339, 3.732, 8.291], [10.456, 5.928, 10.891], [3.242, 3.494, 8.478], [4.696, 9.592, 7.034], [5.389, 7.23, 6.264], [7.774, 2.646, 5.915], [4.857, 0.524, 6.333], [4.173, 8.086, 6.942], [10.084, 7.254, 10.028], [3.883, 7.493, 8.435], [3.593, 0.827, 5.349], [8.565, 3.794, 9.877], [5.35, 6.251, 16.879], [6.237, 9.197, 11.454], [1.544, 5.079, 7.303], [6.196, 0.616, 5.434], [3.128, 5.771, 15.798], [7.505, 4.741, 10.704], [7.299, 10.329, 10.977], [0.556, 6.672, 5.576], [9.48, 0.299, 9.681], [8.67, 9.394, 14.662], [10.387, 0.167, 5.702], [2.803, 8.039, 6.081], [2.924, 4.26, 7.072], [8.611, 0.792, 10.929], [10.269, 0.291, 7.312], [5.0, 2.739, 23.61], [8.479, 0.964, 24.145], [6.067, 4.488, 25.054], [6.854, 5.29, 22.366], [1.792, 6.234, 26.031], [4.974, 6.316, 23.635], [0.119, 2.112, 13.962], [1.652, 6.271, 22.293], [5.203, 6.021, 21.505], [1.325, 4.666, 16.438], [5.671, 4.974, 19.701], [8.444, 7.813, 23.985], [9.477, 0.985, 25.809], [7.791, 2.672, 22.577], [3.061, 0.969, 22.231], [6.065, 0.987, 25.061], [8.263, 2.735, 26.156], [3.122, 7.986, 25.992], [6.955, 6.24, 24.436], [3.438, 4.955, 22.135], [0.117, 6.026, 17.178], [1.792, 9.731, 26.035], [4.008, 8.081, 24.14], [6.956, 2.736, 24.436], [1.429, 2.594, 22.233], [8.261, 6.23, 26.151], [9.189, 6.28, 21.539], [10.02, 2.537, 21.14], [7.405, 7.459, 18.052], [7.57, 0.989, 20.543], [9.479, 4.486, 25.796], [3.616, 0.641, 18.581], [0.354, 2.389, 19.097], [3.118, 0.984, 25.982], [0.04, 2.728, 25.093], [7.733, 9.794, 22.565], [6.955, 9.738, 24.439], [8.561, 4.608, 24.057], [1.579, 6.515, 20.31], [8.261, 9.732, 26.162], [0.04, 6.233, 25.095], [0.039, 9.731, 25.104], [6.065, 7.987, 25.063], [0.752, 4.481, 26.869], [4.048, 4.478, 24.154], [4.065, 1.006, 24.148], [5.828, 8.767, 19.799], [8.905, 4.399, 22.024], [3.622, 6.99, 18.0], [0.458, 7.928, 22.672], [9.477, 7.986, 25.805], [8.948, 8.196, 21.936], [3.12, 4.487, 25.981], [0.581, 4.471, 22.496], [2.286, 5.429, 18.151], [2.524, 6.186, 24.203], [6.116, 9.261, 15.418], [2.491, 9.76, 24.148], [4.775, 10.452, 16.83], [4.997, 9.779, 23.627], [0.752, 0.986, 26.878], [8.972, 0.949, 22.165], [9.943, 7.406, 19.177], [6.176, 7.757, 21.495], [8.98, 1.702, 18.445], [1.791, 2.733, 26.029], [0.751, 7.98, 26.876], [4.925, 10.274, 20.648], [1.501, 9.631, 22.227], [0.053, 4.505, 19.398], [0.532, 0.96, 22.896], [2.515, 2.823, 24.088], [2.202, 9.796, 20.275], [3.454, 5.641, 12.984], [0.624, 6.006, 18.946], [0.78, 0.392, 18.382], [9.496, 10.212, 16.044], [10.021, 4.501, 10.184], [9.2, 2.936, 14.669], [6.871, 8.427, 12.772], [1.984, 2.2, 20.298], [5.47, 1.699, 16.202], [6.33, 2.575, 18.597], [6.516, 10.42, 18.238], [4.782, 8.691, 17.859], [2.29, 9.787, 14.824], [4.677, 2.392, 20.618], [3.016, 7.952, 22.34], [6.982, 6.326, 16.815], [3.528, 4.76, 14.494], [2.212, 3.779, 14.605], [6.902, 4.148, 18.985], [7.586, 6.966, 15.293], [1.451, 10.414, 13.331], [8.095, 4.036, 20.077], [2.078, 8.278, 18.074], [7.58, 4.851, 17.435], [0.537, 9.892, 15.649], [7.968, 8.816, 19.989], [7.431, 1.227, 18.94], [7.23, 8.506, 14.486], [3.786, 1.107, 20.5], [8.088, 5.028, 12.362], [2.16, 9.974, 18.561], [10.073, 9.824, 21.338], [4.017, 10.483, 14.495], [9.098, 1.312, 15.816], [9.933, 4.186, 15.402], [4.455, 7.123, 19.765], [3.0, 3.774, 11.19], [2.465, 8.239, 14.646], [2.784, 10.199, 16.538], [8.698, 3.541, 13.032], [6.882, 5.596, 13.207]]}, "structure_after_r2SCAN": {"cell_angstrom": [10.5, 10.5, 32.0], "elements": "O O Si O Si Si Si O O O O Si O O O O O O O Si O Si O Si O Si Si O O Si O Si O O O O O Si O O Si O Si Si O O Si O O O O Si Si O O O Si O Si O O O O O O O O Si O Si Si O O O O O Hf O O Hf Hf Hf O O Hf O O O O O Hf O O Hf Hf Hf Hf O O O O O Hf O Hf O O O Hf O O O O O O O Hf Hf Hf Hf Hf O Hf Hf O O O O O O Hf O O Hf O O O Hf O O Hf O O O O O V O V O V O O O O O O V O O V V O V O O O O O O O V V V V V O O O O O O O O O O", "tags": "101011100100100101101010100100100100001110111010000001001110011101100010112121111111211222211212121111211221211222221111112121111111211112211111111111111111111111111111111111111111111111", "positions_angstrom": [[3.381, 1.413, 9.989], [4.858, 1.587, 7.591], [4.968, 6.867, 9.506], [4.294, 5.002, 6.669], [8.589, 8.308, 18.846], [2.696, 2.154, 11.271], [0.38, 0.952, 12.82], [9.667, 4.363, 6.073], [8.791, 8.791, 8.217], [8.958, 9.398, 17.711], [9.619, 6.216, 7.737], [8.195, 3.984, 6.694], [4.1, 5.925, 10.49], [8.882, 0.385, 5.122], [7.023, 5.058, 6.338], [8.269, 2.304, 10.573], [2.601, 3.229, 5.857], [1.177, 3.053, 17.694], [7.434, 2.843, 15.308], [2.325, 1.642, 5.958], [9.409, 0.508, 12.272], [7.65, 1.052, 5.968], [1.21, 1.596, 11.575], [9.894, 7.629, 8.473], [9.498, 6.098, 12.247], [5.708, 5.776, 6.926], [1.197, 8.036, 6.197], [5.895, 1.342, 13.72], [0.794, 8.129, 7.795], [0.125, 5.529, 6.643], [5.734, 8.033, 10.404], [8.999, 10.402, 8.222], [2.305, 1.253, 7.561], [1.495, 6.022, 11.181], [0.942, 1.291, 5.216], [7.701, 0.554, 7.52], [5.988, 5.991, 8.513], [3.509, 1.893, 8.468], [3.654, 1.901, 12.538], [4.848, 10.174, 11.824], [2.918, 5.274, 11.384], [0.524, 9.231, 5.345], [4.553, 0.674, 13.072], [5.922, 2.34, 15.034], [5.002, 3.656, 14.716], [8.339, 3.732, 8.291], [10.412, 5.936, 10.901], [3.242, 3.494, 8.478], [4.696, 9.592, 7.034], [5.389, 7.23, 6.264], [7.774, 2.646, 5.915], [4.857, 0.524, 6.333], [4.173, 8.086, 6.942], [10.033, 7.251, 10.026], [3.883, 7.493, 8.435], [3.593, 0.827, 5.349], [8.538, 3.769, 9.898], [4.872, 6.374, 17.529], [6.096, 9.207, 11.491], [1.544, 5.079, 7.303], [6.196, 0.616, 5.434], [3.156, 5.542, 15.707], [7.487, 4.707, 10.747], [7.268, 10.221, 10.989], [0.556, 6.672, 5.576], [9.442, 0.29, 9.692], [8.4, 9.051, 14.928], [10.387, 0.167, 5.702], [2.803, 8.039, 6.081], [2.924, 4.26, 7.072], [8.542, 0.738, 10.939], [10.269, 0.291, 7.312], [4.929, 2.842, 23.903], [8.394, 1.057, 24.433], [5.995, 4.591, 25.338], [6.841, 5.319, 22.707], [1.72, 6.337, 26.314], [4.916, 6.43, 23.911], [0.017, 2.083, 13.932], [1.67, 6.358, 22.45], [5.242, 6.084, 21.856], [1.385, 4.562, 16.547], [5.493, 5.009, 20.032], [8.361, 7.928, 24.256], [9.405, 1.089, 26.092], [7.722, 2.763, 22.845], [2.997, 1.094, 22.528], [5.993, 1.09, 25.345], [8.191, 2.838, 26.439], [3.05, 8.089, 26.276], [6.883, 6.343, 24.719], [3.427, 5.067, 22.391], [0.051, 5.88, 17.286], [1.72, 9.834, 26.318], [3.921, 8.183, 24.437], [6.884, 2.84, 24.72], [1.351, 2.674, 22.52], [8.189, 6.333, 26.435], [9.074, 6.357, 21.705], [9.946, 2.631, 21.379], [7.192, 7.584, 18.265], [7.568, 1.09, 20.749], [9.407, 4.589, 26.079], [3.469, 0.776, 18.868], [0.286, 2.475, 19.363], [3.046, 1.087, 26.265], [-0.031, 2.831, 25.376], [7.588, 9.937, 22.817], [6.884, 9.841, 24.723], [8.538, 4.698, 24.324], [1.724, 6.627, 20.309], [8.189, 9.835, 26.445], [-0.032, 6.336, 25.379], [-0.033, 9.835, 25.387], [5.993, 8.091, 25.346], [0.68, 4.584, 27.152], [3.968, 4.579, 24.448], [4.007, 1.11, 24.45], [5.825, 8.892, 20.193], [8.842, 4.499, 22.276], [3.287, 7.157, 18.841], [0.38, 7.911, 22.869], [9.405, 8.089, 26.088], [8.75, 8.247, 22.191], [3.048, 4.591, 26.264], [0.557, 4.593, 22.682], [2.242, 5.559, 18.157], [2.433, 6.278, 24.446], [5.824, 9.341, 15.671], [2.413, 9.858, 24.434], [4.668, 10.511, 17.313], [4.916, 9.875, 23.918], [0.68, 1.089, 27.161], [8.887, 1.037, 22.453], [9.767, 7.317, 19.232], [6.44, 7.772, 21.804], [8.903, 1.857, 18.598], [1.719, 2.836, 26.312], [0.679, 8.083, 27.159], [4.839, 10.386, 20.95], [1.36, 9.664, 22.57], [0.022, 4.588, 19.621], [0.436, 1.058, 23.18], [2.442, 2.934, 24.363], [2.07, 9.894, 20.599], [3.383, 5.364, 12.936], [0.507, 6.038, 18.982], [0.649, 0.498, 18.672], [9.409, 9.99, 16.118], [9.99, 4.489, 10.214], [9.15, 2.833, 14.765], [6.49, 8.562, 12.971], [1.913, 2.274, 20.579], [5.332, 1.581, 16.309], [6.213, 2.602, 18.848], [6.469, 10.444, 18.532], [4.536, 8.797, 18.434], [2.26, 9.71, 14.93], [4.614, 2.489, 20.928], [2.92, 8.081, 22.62], [6.462, 6.428, 17.173], [3.469, 4.489, 14.469], [2.155, 3.515, 14.76], [6.713, 4.205, 19.262], [6.775, 6.878, 15.506], [1.22, 10.273, 13.498], [7.974, 4.178, 20.288], [1.823, 8.476, 18.349], [7.174, 4.952, 17.65], [0.455, 9.599, 15.821], [7.982, 8.919, 20.193], [7.398, 1.31, 19.15], [6.807, 8.464, 14.704], [3.696, 1.224, 20.826], [8.05, 5.066, 12.406], [2.023, 10.1, 18.903], [9.951, 9.867, 21.686], [3.768, 10.383, 14.213], [9.129, 1.094, 15.832], [9.924, 3.968, 15.631], [4.458, 7.324, 20.402], [2.644, 3.733, 11.033], [2.458, 8.157, 14.789], [2.821, 10.211, 16.593], [8.612, 3.639, 13.219], [6.878, 5.784, 13.178]]}, "notes_on_the_results": {"note": "This is one small cell. Its step scatters from cell to cell by 0.6 to 1.2 V, depending on the layer, so only the mean of many is a prediction. A state's shares are as the DFT code divides it among the atoms, and another division would give other shares. In 27 of the 111 cells in the mean, cutting 3 bonds or fewer would part the two films. The other 84 have a mean shift of −0.61 ± 0.08 V."}, "run_times": ["melt and quench of 2 cells with the learned potential PET-MAD, 64 runs (186 atoms): 2,496 to 8,073 s each on 4 vCPUs (AMD EPYC, Intel Xeon).", "r²SCAN relaxation, 127 runs (186 atoms): 136 to 1,476 s each on 16 vCPUs (AMD EPYC, Intel Xeon).", "HSE06 single point, 4 runs (186 atoms): 783 to 1,793 s each on 16 vCPUs (AMD EPYC, Intel Xeon)."]}